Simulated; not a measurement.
{"formula": "HfSbTe", "space_group": "Immm", "property": "relaxed structure and formation energy", "method": {"name": "r²SCAN+rVV10", "program": "dft", "known_error": "On compounds with a large volume per atom in our tests, it missed measured formation enthalpies by 0.06 eV per atom and volumes by 1.7% on average. Its competing phases and elements may have used one too. Put on one zero, their energies agreed within 0.13 meV per atom in nine of ten, but about one magnetic run in fifty ended in another state."}, "notes": ["A learned potential took the relaxation's first steps, and DFT finished it. No distortion of lower symmetry was looked for, except any that an order of spins or orbitals brings, so the crystal may be unstable against one.", "The values with spin–orbit coupling rest on a further run, with no atom moved. All the others leave it out.", "The hull is built from a list of measured and predicted phases of these elements, in the same method. Most of those were relaxed by a learned potential and then loosely by DFT, which in a few left the potential's cell as it was.", "In our tests the cohesive energies of 22 transition metals missed by 0.4 eV per atom on average, and a compound carries its elements' errors in proportion.", "The states at the Fermi level are averaged over about 0.1 eV.", "The formation energy is relative to hcp Hf, rhombohedral Sb and trigonal Te.", "Our list of phases has no other structure of this formula, so none was compared."], "values": {"formation_energy_eV_per_atom": -0.761, "energy_above_hull_meV_per_atom": 0, "cohesive_energy_eV_per_atom": 4.76, "band_gap_eV": 0.0, "states_at_fermi_level_per_eV_per_atom": 0.15, "unenhanced_sommerfeld_coefficient_mJ_per_K2_per_mol_of_atoms": 0.35, "density_g_per_cm3": 9.45, "volume_Å3_per_atom": 25.06, "magnetic_order": "none", "formation_energy_with_spin_orbit_eV_per_atom": -0.76, "band_gap_with_spin_orbit_eV": 0.0, "states_at_fermi_level_with_spin_orbit_per_eV_per_atom": 0.11, "dimensions_of_bonding": 3, "is_polar": false, "nearest_neighbours_Å": {"Sb–Sb": 2.8, "Hf–Te": 2.92}, "neighbours": {"Hf": "4 Te (2 at 2.92 and 2 at 3.08 Å), 4 Sb at 2.99 Å and 1 Hf at 3.45 Å", "Sb": "2 Sb at 2.80 and 2.96 Å and 4 Hf at 2.99 Å", "Te": "4 Hf (2 at 2.92 and 2 at 3.08 Å)"}, "lowest_mixture_of_other_formulas": [{"formula": "HfSb2", "space_group": "Pnnm", "share_of_atoms": 0.5, "formation_energy_eV_per_atom": -0.496, "structure_is_from": "the Materials Project"}, {"formula": "HfTe2", "space_group": "P-3m1", "share_of_atoms": 0.5, "formation_energy_eV_per_atom": -0.981, "structure_is_from": "the Materials Project"}], "energy_above_that_mixture_meV_per_atom": -22}, "structure": {"cell": {"a": 3.886, "b": 5.757, "c": 13.444}, "sites": [["Hf", "4i", 0, 0, 0.3719], ["Sb", "4g", 0, 0.2429, 0], ["Te", "4j", 0.5, 0, 0.2093]], "relaxed_in": "r²SCAN+rVV10", "before_relaxation": {"source": "a calculated one from the Alexandria database", "space_group": "Immm", "cell": {"a": 3.9, "b": 5.802, "c": 13.557}, "sites": [["Hf", "4i", 0, 0, 0.3713], ["Sb", "4g", 0, 0.2449, 0], ["Te", "4j", 0.5, 0, 0.2086]]}}, "notes_on_the_results": {"notes": ["Through its 4 Te, Hf shares edges with 4 Hf, and corners with 4 Hf (Hf–Te–Hf 83 to 138°). That count leaves out Sb.", "The relaxed crystal is itself among the listed phases, one from Alexandria.", "No lower state came from starting with parallel spins.", "It has no gap, as the valence and conduction bands overlap, by at least 0.40 eV.", "With spin–orbit coupling it has no gap, as the valence and conduction bands overlap by at least 0.17 eV. Without it there is none, as they overlap by at least 0.40 eV. The two overlaps come from different k-points, so a change in them needn't all be the coupling's."]}, "run_times": {"relaxation_and_ground_state": ["The learned potential PET-MAD, first guess at the structure, which DFT may not use (6 atoms): 16 s on 4 vCPUs (AMD EPYC).", "r²SCAN+rVV10 single point, 5 runs (6 atoms): from 11 s (240 k-points, light settings) to 19 s (588 k-points) on 4 vCPUs (AMD EPYC), summing to 76 s.", "r²SCAN+rVV10 relaxation (6 atoms, 320 k-points, 6 steps): 10 s on 16 vCPUs (AMD EPYC).", "r²SCAN+rVV10 single point with band energies, 2 runs (6 atoms, 320 k-points): 10 s (bands at 249 k-points) and 22 s (bands at 917 k-points) on 16 vCPUs (AMD EPYC).", "r²SCAN+rVV10 single point with band energies, 2 runs (6 atoms, 320 k-points): 11 s (bands at 26 k-points) and 15 s (bands at 33 k-points) on 4 vCPUs (AMD EPYC).", "r²SCAN+rVV10 single point with density of states (6 atoms, 135 k-points, 1,080-point k-mesh for the density of states): 11 s on 16 vCPUs (AMD EPYC).", "r²SCAN+rVV10+SOC single point with density of states (6 atoms, 135 k-points, 1,080-point k-mesh for the density of states): 72 s on 16 vCPUs (AMD EPYC).", "r²SCAN+rVV10+SOC single point with band energies (6 atoms, 135 k-points, bands at 11 k-points): 13 s on 16 vCPUs (AMD EPYC).", "Together these used 45 vCPU-minutes."]}}